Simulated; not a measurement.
{"formula": "Sr21In8Pb7", "space_group": "Fm-3m", "property": "surface energy and work function", "of": {"face": "(1 1 0)", "termination": "Sr, with 2 Pb at 0.36 Å, 2 Sr at 0.90 Å and 4 Sr at 1.96 Å beneath it as cut"}, "method": {"name": "r²SCAN on a slab", "program": "dft", "known_error": "In our r²SCAN tests on four faces of Fe and Ni, work functions were 0.25 to 1.0 eV too low, and Fe's mean surface energy matched measurement; other magnets' are untested."}, "notes": ["The slab was started in the crystal's magnetic order, and no other was tried at the face.", "The surface stress is rough: in our test on one face of a metal, it went from 0.8 to 1.9 N/m with the mesh and the thickness.", "The cut isn't flat, but goes round some atoms.", "The cut breaks 12.8 Sr–Sr (3.90 to 4.41 Å), 7.3 Sr–Pb (3.51 to 3.73 Å) and 5.5 Sr–In (3.42 Å) bonds per nm², for the two new faces together.", "The slab is bare and stoichiometric. A learned potential (PET-OMat) chose its cut and starting positions, from which r²SCAN relaxed it, with its middle held. A reconstruction may have been missed, and no other thickness was tried.", "The values leave out spin–orbit coupling."], "caution": "The crystal's structure or ground state is in some doubt; see the notes after the results.", "values": {"surface_energy_J_per_m2": 0.62, "work_function_eV": 3.24, "tensile_surface_stress_averaged_over_directions_N_per_m": 0.3, "outer_atoms_move_out_from_slab_middle_A": {"Sr": -0.74}}, "structure": {"cell": {"a": 17.562}, "sites": [["Sr", "4a", 0, 0, 0], ["Sr", "32f", 0.1282, 0.1282, 0.1282], ["Sr", "48i", 0.5, 0.1581, 0.1581], ["In", "32f", 0.3105, 0.3105, 0.3105], ["Pb", "4b", 0.5, 0.5, 0.5], ["Pb", "24e", 0.2124, 0, 0]], "relaxed_in": "r²SCAN", "starting_structure": "a calculated one from the Materials Project", "slab": {"atoms": 72, "thickness_A": 12.4, "surface_cell": {"a": 12.42, "b": 17.56, "gamma": 90.0}}}, "ground_state": {"method": "r²SCAN", "program": "dft", "energy_above_hull_meV_per_atom": 6, "magnetic_order": "ferromagnetic"}, "notes_on_the_results": {"notes": ["The remaining notes are on the crystal's structure and ground state.", "DFT often gives a metal weak moments that the real one lacks, so this one's may not be real.", "The ground state's Fermi level lies less than 0.1 eV below a gap of about 0.7 eV, with 2 holes between them for every 36 atoms.", "The moments vanish in a run with spin–orbit coupling, so the magnetic order that is given may exist only without it."]}, "run_times": {"this_property": ["The learned potential PET-OMat, first guess at the structure, which DFT may not use (36 atoms): 10 s on 4 vCPUs (AMD EPYC).", "The learned potential PET-OMat, screening and relaxations of candidate slabs, 4 runs: from 52 s (at most 96 atoms, 1 face) to 2.0 min (at most 122 atoms, 3 faces) on 16 vCPUs, summing to 5.9 min.", "r²SCAN relaxation in a fixed cell, 6 runs (72 atoms, 9 k-points, spin-polarised, cell with vacuum): from 3.2 min (5 steps) to 23 min (7 steps) on 16 vCPUs, summing to 59 min.", "r²SCAN single point, 12 runs (spin-polarised): from 2.7 min (72 atoms, 25 k-points, cell with vacuum) to 15 min (36 atoms, 200 k-points) on 16 vCPUs, summing to 90 min.", "Together these used 41 vCPU-hours.", "These runs were for 6 cuts of its faces together."]}}